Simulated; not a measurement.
{"formula": "YMg9Au3", "space_group": "C2/m", "property": "relaxed structure and formation energy", "method": {"name": "r²SCAN", "program": "our DFT code", "known_error": "On alloys and other crystals with few anions or none in our tests, it missed measured formation enthalpies by 0.05 eV per atom and volumes by 1.5% on average. Its competing phases and elements may have used any of our builds. Put on one zero, their energies agreed within 0.13 meV per atom in nine of ten, but about one magnetic run in fifty ended in another state."}, "notes": ["A learned potential took the relaxation's first steps, and DFT finished it. No distortion of lower symmetry was looked for, except any that an order of spins or orbitals brings, so the crystal may be unstable against one.", "The values with spin–orbit coupling rest on a further run, with no atom moved. All the others leave it out. In our tests on six compounds, our DFT code and VASP differed by 0.01 eV per atom on average in the coupling's effect on the formation energy.", "The hull is built from a list of measured and predicted phases of these elements, in the same method. Most of those were relaxed by a learned potential and then loosely by DFT, which in a few left the potential's cell as it was.", "In our tests the cohesive energies of 22 transition metals missed by 0.4 eV per atom on average, and a compound carries its elements' errors in proportion.", "The states at the Fermi level are averaged over about 0.1 eV.", "A label such as Mg1 counts that element's sites, in the structure's order.", "The formation energy is relative to hcp Y (ferromagnetic in r²SCAN, unlike the real metal; the moments lower that metal by about 40 meV per Y atom), hcp Mg and fcc Au.", "Our list of phases has no other structure of this formula, so none was compared."], "values": {"formation_energy_eV_per_atom": -0.356, "energy_above_hull_meV_per_atom": 85, "cohesive_energy_eV_per_atom": 2.65, "band_gap_eV": 0.0, "states_at_fermi_level_per_eV_per_atom": 0.47, "unenhanced_sommerfeld_coefficient_mJ_per_K2_per_mol_of_atoms": 1.11, "density_g_per_cm3": 5.58, "volume_Å3_per_atom": 20.56, "magnetic_order": "none", "formation_energy_with_spin_orbit_eV_per_atom": -0.368, "band_gap_with_spin_orbit_eV": 0.0, "states_at_fermi_level_with_spin_orbit_per_eV_per_atom": 0.47, "dimensions_of_bonding": 3, "is_polar": false, "nearest_neighbours_Å": {"Mg–Au": 2.79, "Y–Mg": 3.36}, "neighbours": {"Y": "14 Mg at 3.36 to 3.72 Å and 6 Au (4 at 3.72 and 2 at 3.74 Å)", "Mg1": "2 Au at 2.80 Å, 8 Mg (4 at 2.90 and 4 at 3.03 Å) and 2 Y at 3.72 Å [icosahedron]", "Mg2": "3 Au (1 at 2.79, 1 at 2.82 and 1 at 2.85 Å), 7 Mg at 2.89 to 3.28 Å and 2 Y at 3.47 and 3.51 Å [distorted icosahedron]", "Mg3": "3 Au (1 at 2.87, 1 at 2.93 and 1 at 3.00 Å), 10 Mg at 3.00 to 3.65 Å and 1 Y at 3.36 Å", "Au1": "10 Mg (2 at 2.80, 4 at 2.85 and 4 at 3.00 Å) and 2 Y at 3.74 Å [icosahedron]", "Au2": "8 Mg at 2.79 to 2.93 Å, 2 Au at 2.80 Å and 2 Y at 3.72 Å [icosahedron]"}, "lowest_mixture_of_other_formulas": [{"formula": "Mg3Au", "space_group": "P6_3cm", "share_of_atoms": 0.615, "formation_energy_eV_per_atom": -0.434, "structure_is_from": "the Materials Project"}, {"formula": "Y5Mg16Au5", "space_group": "Cmcm", "share_of_atoms": 0.267, "formation_energy_eV_per_atom": -0.437, "structure_is_by_analogy": true}, {"formula": "Y5Mg13Au5", "space_group": "Cmcm", "share_of_atoms": 0.118, "formation_energy_eV_per_atom": -0.488, "structure_is_by_analogy": true}], "energy_above_that_mixture_meV_per_atom": 85}, "structure": {"cell": {"a": 5.606, "b": 13.776, "c": 7.445, "beta": 111.63}, "sites": [["Y", "2a", 0, 0, 0], ["Mg", "2c", 0, 0, 0.5], ["Mg", "8j", 0.0978, 0.3916, 0.2091], ["Mg", "8j", 0.1755, 0.1756, 0.3363], ["Au", "2d", 0, 0.5, 0.5], ["Au", "4e", 0.25, 0.25, 0]], "relaxed_in": "r²SCAN", "before_relaxation": {"source": "a guess, made by putting other elements into a known structure and scaling its cell", "space_group": "C2/m", "cell": {"a": 5.554, "b": 13.999, "c": 7.524, "beta": 111.25}, "sites": [["Y", "2a", 0, 0, 0], ["Mg", "2c", 0, 0, 0.5], ["Mg", "8j", 0.097, 0.3923, 0.2083], ["Mg", "8j", 0.1718, 0.1764, 0.3392], ["Au", "2d", 0, 0.5, 0.5], ["Au", "4e", 0.25, 0.25, 0]]}}, "notes_on_the_results": {"notes": ["No lower state came from starting with parallel or opposed spins."]}, "run_times": {"relaxation_and_ground_state": ["The learned potential PET-MAD, first guess at the structure, which DFT may not use (13 atoms): 11 s on 4 vCPUs (AMD EPYC).", "Our DFT code, r²SCAN single point, 3 runs (13 atoms): from 16 s (160 k-points, light settings) to 32 s (45 k-points, spin-polarised) on 4 vCPUs, summing to 67 s.", "Our DFT code, r²SCAN single point, 8 runs: from 13 s (13 atoms, 160 k-points, spin-polarised, light settings) to 39 s (26 atoms, 80 k-points, spin-polarised, light settings) on 16 vCPUs (AMD EPYC), summing to 3.0 min.", "Our DFT code, r²SCAN relaxation, 2 runs (13 atoms): 10 s (192 k-points, 5 steps) and 21 s (375 k-points, 4 steps) on 16 vCPUs (AMD EPYC).", "Our DFT code, r²SCAN single point with band energies (13 atoms, 192 k-points, bands at 243 k-points): 13 s on 16 vCPUs (AMD EPYC).", "Our DFT code, r²SCAN single point with density of states (13 atoms, 80 k-points, 640-point k-mesh for the density of states): 18 s on 16 vCPUs (AMD EPYC).", "Our DFT code, r²SCAN+SOC single point with density of states (13 atoms, 80 k-points, 640-point k-mesh for the density of states): 27 s on 16 vCPUs (AMD EPYC).", "Together these used 77 vCPU-minutes."]}}